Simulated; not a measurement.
{"formula": "Mo3Sb7", "space_group": "Im-3m", "property": "relaxed structure and ground state", "method": {"name": "LDA", "program": "dft", "in_general": "The crystal is relaxed with density functional theory in a plane-wave PAW code, using LDA, the local density approximation, with spin. DFT starts from a learned potential's guess (PET-MAD or PET-OMat) where that lies near the starting structure, and from the starting structure too where the guess goes far. A few collinear magnetic orders are tried wherever a moment survives, and the relaxation keeps the starting symmetry unless such an order lowers it. All this is at 0 K, for perfectly ordered crystals, without zero-point energy, spin–orbit coupling, a Hubbard U or long-range dispersion forces.", "caveats": ["Its PAW files were made for PBE, and in tests two programs' LDA formation energies typically differed by 0.01 eV per atom, and by 0.02 in oxides."]}, "structure": {"cell": {"a": 9.481}, "sites": [["Mo", "12e", 0.3424, 0, 0], ["Sb", "12d", 0.25, 0, 0.5], ["Sb", "16f", 0.1613, 0.1613, 0.1613]], "relaxed_in": "LDA", "starting_structure": "a calculated one from the Alexandria database", "before_relaxation": {"space_group": "Im-3m", "cell": {"a": 9.648}, "sites": [["Mo", "12e", 0.3409, 0, 0], ["Sb", "12d", 0.25, 0, 0.5], ["Sb", "16f", 0.1603, 0.1603, 0.1603]]}}, "values": {"volume_Å3_per_atom": 21.3, "density_g_per_cm3": 8.89, "formation_energy_eV_per_atom": -0.064, "band_gap_eV": 0.0, "magnetic_order": "none"}, "notes_on_the_results": {"notes": ["Relaxed Mo₃Sb₇: space group Im-3m, 20 atoms in the primitive cell, 21.30 Å³ per atom, 8.89 g/cm³", "Neighbours: Mo has 8 Sb (4 at 2.76 and 4 at 2.80 Å) and 1 Mo at 2.99 Å. Sb1 has 4 Mo at 2.80 Å and 4 Sb at 3.35 Å. Sb2 has 3 Mo at 2.76 Å and 4 Sb (1 at 2.91 and 3 at 3.06 Å).", "Formation energy: −0.064 eV per atom, from bcc Mo (space group Im-3m) and rhombohedral Sb (space group R-3m).", "Magnetism: no moments. No lower state came from starting with parallel or opposed spins.", "Band gap (LDA): none, so it is a metal. The density of states at the Fermi level, averaged over about 0.1 eV, is 0.92 per eV per atom."]}, "run_times": {"this_calculation": ["The learned potential PET-MAD, first guess at the structure, which DFT may not use (20 atoms): 14 s on 4 vCPUs (AMD EPYC).", "LDA single point, 8 runs (20 atoms): from 8 s (5×5×5 k-mesh, light settings) to 17 s (3×3×3 k-mesh, spin-polarised) on 4 vCPUs (AMD EPYC), summing to 96 s.", "LDA single point, 4 runs (spin-polarised, light settings): from 13 s (20 atoms, 5×5×5 k-mesh) to 31 s (40 atoms, 54 k-points) on 16 vCPUs, summing to 77 s.", "LDA relaxation (20 atoms, 5×5×5 k-mesh, 5 steps): 7 s on 16 vCPUs (AMD EPYC).", "LDA single point with band energies (20 atoms, 5×5×5 k-mesh, bands at 29 k-points): 16 s on 4 vCPUs (AMD EPYC).", "Together these used 31 vCPU-minutes."]}}